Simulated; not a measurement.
{"molecule": "Ru(allyl)Br", "what": "How (allyl)bromoruthenium ionises, takes up an electron and breaks into ions, in the gas", "formula": "C3H5BrRu", "ligands": {"allyl": "allyl"}, "about": "Each species is calculated as one molecule in vacuum, in its lowest form found. Molecules are chosen to fill series, and some have never been made.", "series": ["The ions of RuBrX, in the gas", "The ions of Ru(allyl)X, in the gas", "The ions of Ru(allyl)₂₋ₙBrₙ, in the gas", "The ions of Ru(allyl)Br(CO)ₙ, in the gas", "Ions by the loss of X from RuBrX, in the gas", "Ions by the loss of allyl from Ru(allyl)X, in the gas", "Ions by the loss of allyl from Ru(allyl)Br(CO)ₙ, in the gas", "Ions by the loss of Br from RuBrX, in the gas", "Ions by the loss of X from Ru(allyl)X, in the gas", "Ions by the loss of Br from Ru(allyl)Br(CO)ₙ, in the gas"], "method": {"program": "PySCF 2.15.1, with density fitting. Our own code converges most of its orbitals, by direct minimisation, moves the atoms, and does some of its sums in a faster order.", "structures": "Relaxed in ωB97X-D3(BJ) and def2-TZVP (def2-SVP on C and H past 12 atoms), with core potentials beyond Kr, and with diffuse s and p functions for an anion. Differences of its forces gave the harmonic vibrations. Hirshfeld's charges and spins rest on spherical, spin-restricted Hartree–Fock atoms in their ground configurations, with fractional fillings.", "search": "A neutral's shapes, conformers and spins were searched with the learned potential OrbMol-v2, and then with DFT. Each ion was relaxed in its likely spins, first in def2-SVP, from the neutral's structure, from forms that the potential proposed and, with up to 8 atoms, from stretched and bent ones. It's the lowest form that any start reached, even if its bonds changed. Other isomers weren't searched for, and may lie lower.", "energies": "Differences of single points on those structures, with all electrons and scalar relativity (X2C), in x2c-TZVPPall with diffuse s, p and d functions (on H, x2c-TZVPall with a diffuse s). Each electronic state is the lowest found in ωB97X-D3(BJ), and the other methods start from it. Open shells are unrestricted, and so is a singlet where that was found to lower it. The main method is ωB97M-V, whose VV10 term is added after convergence, and B2GP-PLYP is a double hybrid. Each species has the spin that is lowest in ωB97M-V, unless all three other functionals put another lower. PBE0, and r²SCAN more so, tend to spread a hole or an extra electron too widely, which makes such ions too stable. An anion counts only if it holds its electron, in ωB97M-V and at its own structure, since the energy of one that doesn't depends on the basis.", "CCSD(T)": "On BHandHLYP's determinant of the same state, in x2c-QZVPPall with diffuse s to f functions (on H, x2c-TZVPPall with diffuse s and p). The empty orbitals are cut to the natural ones with fillings over about 10⁻⁴, and MP2 adds the rest. The valence is correlated, with the outer core of groups 1 to 12 and the filled d shell of groups 13 and 14. It isn't extrapolated to a complete basis.", "shared_terms": "Every method's value includes the same spin–orbit shift, from two-component X2C with Boettger's screening, in a split-valence basis, with 30% exact and 70% non-collinear Slater exchange, whose spin part is scaled where a transition metal's spin would otherwise change. In tests that scaling itself lowered a state by up to 0.14 eV (2% of an ionisation energy), and which states had it isn't recorded. The shift can also miss much of a degenerate level's lowering, which matters most in small radicals of heavy metals. Adiabatic values and thresholds are for 0 K, with the same unscaled zero-point energies. Vertical ones have none. An affinity is positive where the anion lies below the neutral.", "neutrals_whose_search_was_refined_in_PBE0-D3(BJ)_in_dft": ["RuBr", "allyl", "Ru(allyl)"]}, "checks_against_measurements": ["On 24 measured vertical ionisation energies of transition metals' compounds (d⁰ and d¹⁰ halides and oxides, metallocenes and two carbonyls), ωB97M-V is off by a mean of 0.22 eV (2.3%), which passes the limit of 5% that was set beforehand, as do its trends. It had no case like this one, so this counts as unchecked.", "On 23 measured adiabatic ionisation energies of transition metals' compounds (small oxides, carbonyls, Cp compounds and three monofluorides), ωB97M-V is off by a mean of 0.22 eV (2.9%), which passes the limit of 5% that was set beforehand, as do its trends. It had no case like this one, so this counts as unchecked.", "On 36 measured adiabatic electron affinities of transition metals' compounds (mostly oxides and carbonyls, with only two halides), ωB97M-V is off by a mean of 0.20 eV (9.8%), which passes the limit of 12% that was set beforehand, as do its trends. It had no case like this one, so this counts as unchecked.", "On 14 measured vertical detachment energies (two thirds of them of metal halides' closed-shell anions), ωB97M-V is off by a mean of 0.13 eV (2.7%), but that is too few to judge. It gave no value for 1 more. Its mean signed error is -2.0%, and its largest is 0.22 eV. Its differences between related molecules are 17% off, and 5 of the 5 that are clearly not zero have the right sign. The other methods' mean errors are PBE0-D3(BJ) 11.1% on 14, r²SCAN-D4 15.0% on 14, B2GP-PLYP-D3(BJ) 5.4% on 14, CCSD(T) 1.2% on 14.", "On 16 measured thresholds of dissociative ionisation (of halomethanes, three hydrides and three carbonyls), ωB97M-V is off by a mean of 0.25 eV (2.1%), which passes the limit of 3% that was set beforehand, as do its trends. It had no case like this one, so this counts as unchecked.", "Vertical affinities and the other thresholds have no check of their own."], "check_of_the_search": "120 of these molecules, of up to 25 atoms, were drawn at random and calculated again from other starts, with twice the search. Of 63 main-group ones, 59 kept their ionisation energies and adiabatic affinity within 0.05 eV (about 0.5% of an ionisation energy), and in 1 a value changed by over 0.2 eV or only one search found the ion. Of 57 with a transition metal, 54 kept their ionisation energies and adiabatic affinity within 0.05 eV (about 0.5% of an ionisation energy), and in none a value changed by over 0.2 eV or only one search found the ion.", "check_in_a_second_code": "Psi4 1.11 repeated ωB97M-V's single points for 56 small molecules drawn at random, from its own first guess and with no search for the electronic state. Of 99 adiabatic ionisation energies and affinities, 88 agree within 0.02 eV (about 0.2% of an ionisation energy, or 1% of an affinity), and 9 differ by over 0.1 eV. In 8 of those Psi4's total energies are the higher, as they would be if it stopped in a higher state. The median difference is 0.3 meV. ", "doubts": ["Some of these results are doubtful; see the notes after them."], "ionisation": {"vertical_ionisation_energy": {"eV": {"ωB97M-V": 8.23, "PBE0-D3(BJ)": 8.06, "r²SCAN-D4": 7.93, "B2GP-PLYP-D3(BJ)": 8.25, "CCSD(T)": 8.21}, "agreement": "They agree on its sign, and span 0.32 eV (4% of ωB97M-V's).", "of_which_eV": {"spin–orbit": 0.0}}, "adiabatic_ionisation_energy": {"eV": {"ωB97M-V": 7.9, "PBE0-D3(BJ)": 7.78, "r²SCAN-D4": 7.69, "B2GP-PLYP-D3(BJ)": 7.94, "CCSD(T)": 7.91}, "agreement": "They agree on its sign, and span 0.25 eV (3% of ωB97M-V's).", "of_which_eV": {"zero-point": 0.01, "spin–orbit": 0.0}}, "the_ion's_relaxation_from_the_neutral's_structure_in_ωB97M-V_eV": -0.34, "the_orbital_that_is_emptied_in_ωB97M-V": {"percent_on": {"Ru 4d": 73, "Br 4p": 19}, "rms_radius_Å": 1.6, "without_that_electron_it_is_a": "quartet"}}, "attachment": {"vertical_electron_affinity": {"eV": {"ωB97M-V": 1.68, "PBE0-D3(BJ)": 1.56, "r²SCAN-D4": 1.55, "B2GP-PLYP-D3(BJ)": 1.77, "CCSD(T)": 1.76}, "agreement": "They agree on its sign, and span 0.22 eV (13% of ωB97M-V's).", "of_which_eV": {"spin–orbit": 0.02}}, "adiabatic_electron_affinity": {"eV": {"ωB97M-V": 1.8, "PBE0-D3(BJ)": 1.68, "r²SCAN-D4": 1.67, "B2GP-PLYP-D3(BJ)": 1.88, "CCSD(T)": 1.88}, "agreement": "They agree on its sign, and span 0.21 eV (12% of ωB97M-V's).", "of_which_eV": {"zero-point": 0.05, "spin–orbit": 0.01}}, "anion's_vertical_detachment_energy": {"eV": {"ωB97M-V": 1.88, "PBE0-D3(BJ)": 1.75, "r²SCAN-D4": 1.73, "B2GP-PLYP-D3(BJ)": 1.95, "CCSD(T)": 1.95}, "agreement": "They agree on its sign, and span 0.22 eV (12% of ωB97M-V's).", "of_which_eV": {"spin–orbit": 0.01}}, "the_ion's_relaxation_from_the_neutral's_structure_in_ωB97M-V_eV": -0.09, "the_extra_electron's_orbital_in_the_relaxed_anion_in_ωB97M-V": {"percent_on": {"Ru 4d": 98}, "rms_radius_Å": 1.1, "without_that_electron_it_is_a": "triplet"}}, "breaking": {"a_threshold_is": "The least energy that an electron has to bring, for two parts at rest in their lowest forms. An ion can appear later than that, since no barrier or rate of breaking is calculated, and attachment happens only at the molecule's resonances, which aren't calculated either. A negative threshold means that the step gives out energy. To break a bond into neutrals or an ion pair, an electron usually has to excite the molecule first, which can take several eV more than the energy given. Only the breaks that are listed were calculated, and another, such as one within a ligand or the loss of H2 or HX, may need less.", "breaks": [{"parts": [{"species": "RuBr", "name": "ruthenium monobromide", "spins": {"RuBr": "quartet", "RuBr⁺": "quintet", "RuBr⁻": "quintet"}, "in_ωB97M-V_eV": {"adiabatic ionisation energy": 8.24, "adiabatic electron affinity": 1.27}}, {"species": "allyl", "name": "allyl radical", "spins": {"allyl": "doublet", "allyl⁺": "singlet", "allyl⁻": "singlet"}, "in_ωB97M-V_eV": {"adiabatic ionisation energy": 8.01, "adiabatic electron affinity": 0.49}}], "thresholds": [{"bond dissociation energy at 0 K": "Ru(allyl)Br → RuBr + allyl", "eV": {"ωB97M-V": 2.88, "PBE0-D3(BJ)": 3.04, "r²SCAN-D4": 3.19, "B2GP-PLYP-D3(BJ)": 3.22, "CCSD(T)": 3.26}, "agreement": "They agree on its sign, and span 0.38 eV (13% of ωB97M-V's).", "of_which_eV": {"zero-point": -0.12, "spin–orbit": -0.18}}, {"dissociative ionisation": "e⁻ + Ru(allyl)Br → RuBr⁺ + allyl + 2 e⁻", "eV": {"ωB97M-V": 11.11, "PBE0-D3(BJ)": 11.1, "r²SCAN-D4": 11.14, "B2GP-PLYP-D3(BJ)": 11.31, "CCSD(T)": 11.31}, "agreement": "They agree on its sign, and span 0.21 eV (2% of ωB97M-V's).", "of_which_eV": {"zero-point": -0.12, "spin–orbit": -0.01}, "dissociation_energy_of_Ru(allyl)Br⁺_into_these_in_ωB97M-V_eV": 3.21}, {"dissociative ionisation": "e⁻ + Ru(allyl)Br → RuBr + allyl⁺ + 2 e⁻", "eV": {"ωB97M-V": 10.89, "PBE0-D3(BJ)": 11.23, "r²SCAN-D4": 11.5, "B2GP-PLYP-D3(BJ)": 11.2, "CCSD(T)": 11.35}, "agreement": "They agree on its sign, and span 0.61 eV (6% of ωB97M-V's).", "of_which_eV": {"zero-point": -0.06, "spin–orbit": -0.18}, "dissociation_energy_of_Ru(allyl)Br⁺_into_these_in_ωB97M-V_eV": 2.99}, {"dissociative attachment": "e⁻ + Ru(allyl)Br → RuBr⁻ + allyl", "eV": {"ωB97M-V": 1.61, "PBE0-D3(BJ)": 1.69, "r²SCAN-D4": 1.66, "B2GP-PLYP-D3(BJ)": 1.82, "CCSD(T)": 1.68}, "agreement": "They agree on its sign, and span 0.21 eV (13% of ωB97M-V's).", "of_which_eV": {"zero-point": -0.13, "spin–orbit": -0.02}, "dissociation_energy_of_Ru(allyl)Br⁻_into_these_in_ωB97M-V_eV": 3.41}, {"dissociative attachment": "e⁻ + Ru(allyl)Br → RuBr + allyl⁻", "eV": {"ωB97M-V": 2.39, "PBE0-D3(BJ)": 2.64, "r²SCAN-D4": 2.85, "B2GP-PLYP-D3(BJ)": 2.76, "CCSD(T)": 2.79}, "agreement": "They agree on its sign, and span 0.46 eV (19% of ωB97M-V's).", "of_which_eV": {"zero-point": -0.2, "spin–orbit": -0.18}, "dissociation_energy_of_Ru(allyl)Br⁻_into_these_in_ωB97M-V_eV": 4.2}, {"ion pair": "e⁻ + Ru(allyl)Br → RuBr⁻ + allyl⁺ + e⁻", "eV": {"ωB97M-V": 9.62, "PBE0-D3(BJ)": 9.88, "r²SCAN-D4": 9.97, "B2GP-PLYP-D3(BJ)": 9.79, "CCSD(T)": 9.77}, "agreement": "They agree on its sign, and span 0.35 eV (4% of ωB97M-V's).", "of_which_eV": {"zero-point": -0.07, "spin–orbit": -0.02}}]}, {"parts": [{"species": "Ru(allyl)", "name": "(allyl)ruthenium", "spins": {"Ru(allyl)": "doublet", "Ru(allyl)⁺": "triplet", "Ru(allyl)⁻": "singlet"}, "in_ωB97M-V_eV": {"adiabatic ionisation energy": 6.49, "adiabatic electron affinity": 0.3}}, {"species": "Br", "name": "bromine atom", "spins": {"Br": "doublet", "Br⁺": "triplet", "Br⁻": "singlet"}, "in_ωB97M-V_eV": {"adiabatic ionisation energy": 11.71, "adiabatic electron affinity": 3.23}}], "thresholds": [{"bond dissociation energy at 0 K": "Ru(allyl)Br → Ru(allyl) + Br", "eV": {"ωB97M-V": 3.49, "PBE0-D3(BJ)": 3.69, "r²SCAN-D4": 3.84, "B2GP-PLYP-D3(BJ)": 3.58, "CCSD(T)": 3.61}, "agreement": "They agree on its sign, and span 0.35 eV (10% of ωB97M-V's).", "of_which_eV": {"zero-point": -0.04, "spin–orbit": -0.15}}, {"dissociative ionisation": "e⁻ + Ru(allyl)Br → Ru(allyl)⁺ + Br + 2 e⁻", "eV": {"ωB97M-V": 9.98, "PBE0-D3(BJ)": 10.18, "r²SCAN-D4": 10.37, "B2GP-PLYP-D3(BJ)": 10.22, "CCSD(T)": 10.22}, "agreement": "They agree on its sign, and span 0.39 eV (4% of ωB97M-V's).", "of_which_eV": {"zero-point": -0.01, "spin–orbit": -0.14}, "dissociation_energy_of_Ru(allyl)Br⁺_into_these_in_ωB97M-V_eV": 2.08}, {"dissociative ionisation": "e⁻ + Ru(allyl)Br → Ru(allyl) + Br⁺ + 2 e⁻", "eV": {"ωB97M-V": 15.2, "PBE0-D3(BJ)": 15.44, "r²SCAN-D4": 15.66, "B2GP-PLYP-D3(BJ)": 15.25, "CCSD(T)": 15.29}, "agreement": "They agree on its sign, and span 0.46 eV (3% of ωB97M-V's).", "of_which_eV": {"zero-point": -0.04, "spin–orbit": -0.2}, "dissociation_energy_of_Ru(allyl)Br⁺_into_these_in_ωB97M-V_eV": 7.3}, {"dissociative attachment": "e⁻ + Ru(allyl)Br → Ru(allyl)⁻ + Br", "eV": {"ωB97M-V": 3.35, "PBE0-D3(BJ)": 3.45, "r²SCAN-D4": 3.49, "B2GP-PLYP-D3(BJ)": 3.38, "CCSD(T)": 3.29}, "agreement": "They agree on its sign, and span 0.20 eV (6% of ωB97M-V's).", "of_which_eV": {"zero-point": -0.07}, "dissociation_energy_of_Ru(allyl)Br⁻_into_these_in_ωB97M-V_eV": 5.14}, {"dissociative attachment": "e⁻ + Ru(allyl)Br → Ru(allyl) + Br⁻", "eV": {"ωB97M-V": 0.26, "PBE0-D3(BJ)": 0.43, "r²SCAN-D4": 0.52, "B2GP-PLYP-D3(BJ)": 0.35, "CCSD(T)": 0.35}, "agreement": "They agree on its sign, and span 0.26 eV (100% of ωB97M-V's).", "of_which_eV": {"zero-point": -0.04, "spin–orbit": 0.0}, "dissociation_energy_of_Ru(allyl)Br⁻_into_these_in_ωB97M-V_eV": 2.06}, {"ion pair": "e⁻ + Ru(allyl)Br → Ru(allyl)⁺ + Br⁻ + e⁻", "eV": {"ωB97M-V": 6.75, "PBE0-D3(BJ)": 6.92, "r²SCAN-D4": 7.04, "B2GP-PLYP-D3(BJ)": 6.98, "CCSD(T)": 6.96}, "agreement": "They agree on its sign, and span 0.29 eV (4% of ωB97M-V's).", "of_which_eV": {"zero-point": -0.01, "spin–orbit": 0.01}}]}], "notes": ["In ωB97M-V the lowest dissociative ionisation here is e⁻ + Ru(allyl)Br → Ru(allyl)⁺ + Br + 2 e⁻, at 9.98 eV. It's the lowest in the other methods too.", "In ωB97M-V the lowest dissociative attachment here is e⁻ + Ru(allyl)Br → Ru(allyl) + Br⁻, at 0.26 eV. It's the lowest in the other methods too."]}, "structures": [{"species": "Ru(allyl)Br", "spin": "triplet", "⟨S²⟩_in_ωB97M-V": 2.02, "spins_relaxed": ["singlet", "triplet", "quintet"], "electronic_energies_of_other_low_spins_over_this_one_eV": {"singlet": {"ωB97M-V": 0.32, "PBE0-D3(BJ)": 0.35, "r²SCAN-D4": 0.36, "B2GP-PLYP-D3(BJ)": 0.37, "note": "This is a mixture of spins (⟨S²⟩ is 0.97 in ωB97M-V), so the pure singlet's gap may differ much. It's probably about twice as large."}}, "starts_relaxed": {"by the learned potential": 78, "by DFT": 4}, "in_ωB97X-D3(BJ)": {"parts": [{"part": "Ru", "count": 1, "Hirshfeld_charge_e": 0.42, "Hirshfeld_spin": 1.93}, {"part": "allyl", "count": 1, "distances_Å": {"Ru–C": [2.096, 2.099, 2.104]}, "Hirshfeld_charge_e": -0.08, "Hirshfeld_spin": 0.02}, {"part": "Br", "count": 1, "distances_Å": {"Ru–Br": 2.413}, "Hirshfeld_charge_e": -0.35, "Hirshfeld_spin": 0.06}], "angles_degrees": {"Br–Ru–allyl": [170]}, "zero_point_energy_eV": 1.949, "atoms_Å": "Ru 0.000 0.000 0.000; C 1.465 1.335 0.706; C 0.397 2.055 0.115; C 0.086 1.703 -1.224; H 2.362 1.127 0.127; H 1.615 1.404 1.779; H -0.301 2.624 0.723; H 0.890 1.529 -1.937; H -0.843 2.061 -1.657; Br -0.608 -2.331 -0.143"}}, {"species": "Ru(allyl)Br⁺", "spin": "quartet", "⟨S²⟩_in_ωB97M-V": 3.78, "spins_relaxed": ["doublet", "quartet", "sextet"], "electronic_energies_of_other_low_spins_over_this_one_eV": {"doublet": {"ωB97M-V": 0.03, "PBE0-D3(BJ)": 0.15, "r²SCAN-D4": 0.18, "B2GP-PLYP-D3(BJ)": -0.09}}, "starts_relaxed": {"by the learned potential": 40, "by DFT": 6}, "in_ωB97X-D3(BJ)": {"parts": [{"part": "Ru", "count": 1, "Hirshfeld_charge_e": 0.68, "Hirshfeld_spin": 2.6}, {"part": "allyl", "count": 1, "distances_Å": {"Ru–C": [2.142, 2.146, 2.193]}, "Hirshfeld_charge_e": 0.37, "Hirshfeld_spin": 0.06}, {"part": "Br", "count": 1, "distances_Å": {"Ru–Br": 2.309}, "Hirshfeld_charge_e": -0.04, "Hirshfeld_spin": 0.34}], "angles_degrees": {"Br–Ru–allyl": [158]}, "zero_point_energy_eV": 1.955, "atoms_Å": "Ru 0.000 0.000 0.000; C 1.010 1.543 -1.091; C 1.100 1.877 0.275; C -0.114 1.902 0.988; H 0.163 1.903 -1.681; H 1.897 1.267 -1.651; H 2.047 1.799 0.801; H -1.019 2.277 0.502; H -0.117 1.910 2.073; Br -0.050 -2.283 0.342"}}, {"species": "Ru(allyl)Br⁻", "spin": "doublet", "⟨S²⟩_in_ωB97M-V": 0.76, "spins_relaxed": ["doublet", "quartet"], "starts_relaxed": {"by the learned potential": 26, "by DFT": 3}, "in_ωB97X-D3(BJ)": {"parts": [{"part": "Ru", "count": 1, "Hirshfeld_charge_e": 0.09, "Hirshfeld_spin": 1.0}, {"part": "allyl", "count": 1, "distances_Å": {"Ru–C": [2.04, 2.083, 2.083]}, "Hirshfeld_charge_e": -0.57, "Hirshfeld_spin": -0.01}, {"part": "Br", "count": 1, "distances_Å": {"Ru–Br": 2.503}, "Hirshfeld_charge_e": -0.52, "Hirshfeld_spin": 0.01}], "angles_degrees": {"Br–Ru–allyl": [177]}, "zero_point_energy_eV": 1.904, "atoms_Å": "Ru 0.000 0.000 0.000; C 1.573 1.202 -0.649; C 0.780 1.852 0.352; C -0.609 1.991 0.031; H 1.439 1.485 -1.697; H 2.602 0.943 -0.404; H 1.164 2.049 1.352; H -0.891 2.328 -0.970; H -1.284 2.350 0.808; Br -0.855 -2.353 -0.005"}}], "notes_on_the_results": {"doubts": ["ωB97M-V is 0.46 eV from CCSD(T) for e⁻ + Ru(allyl)Br → RuBr + allyl⁺ + 2 e⁻ (and over 0.35 eV for 2 more thresholds), so the main value is unsure.", "The methods disagree on the spin of Ru(allyl)Br⁺: the doublet is lower in B2GP-PLYP-D3(BJ), by up to 0.09 eV. The relaxed Ru(allyl)Br⁺ is taken as the quartet in every method.", "The triplet of Ru(allyl)⁻ lies too close to its singlet to be sure of its spin.", "In ωB97M-V, Ru(allyl)⁻ is a mixture of spins (⟨S²⟩ is 0.88, against 0.00 for a pure singlet), and no energy is corrected for that.", "The run of Ru(allyl)⁻ with spin–orbit coupling didn't converge in its own spin, so its values lack that shift."]}, "run_times": ["search over shapes, conformers and spins, with the learned potential OrbMol-v2 (10 atoms): 40 s on 4 vCPUs (Intel Xeon).", "ωB97X-D3(BJ) relaxations of a neutral species, with its vibrations, and its single points in four functionals and with spin–orbit coupling, and its ions at that structure, its Hartree–Fock orbitals and its dipole in small fields, in PySCF (10 atoms): 2,773 s on 8 vCPUs (Intel Xeon).", "CCSD(T) in a quadruple-zeta basis, in PySCF, 12 runs (9 to 10 atoms): 301 to 4,199 s each on 16 vCPUs (AMD EPYC, Intel Xeon).", "search over the ions' shapes, conformers and spins, with the learned potential OrbMol-v2, 3 runs (8 to 10 atoms): 38 to 60 s each on 4 vCPUs (AMD EPYC, Intel Xeon).", "ωB97X-D3(BJ) relaxations of a cation, with its vibrations, and its single points in four functionals and with spin–orbit coupling, in PySCF (10 atoms): 983 s on 8 vCPUs (AMD EPYC).", "ωB97X-D3(BJ) relaxations of an anion, with its vibrations, and its single points in four functionals and with spin–orbit coupling, in PySCF (10 atoms): 1,190 s on 8 vCPUs (AMD EPYC).", "ωB97X-D3(BJ) relaxations of a neutral species, with its vibrations, and its single points in four functionals and with spin–orbit coupling, and its ions at that structure, its Hartree–Fock orbitals and its dipole in small fields, in PySCF, 4 runs (1 to 9 atoms): 18 to 1,168 s each on 4 vCPUs (AMD EPYC).", "CCSD(T) in a quadruple-zeta basis, in PySCF, 3 runs (2 atoms): 85 to 350 s each on 8 vCPUs (AMD EPYC, Intel Xeon).", "ωB97X-D3(BJ) relaxations of a cation, with its vibrations, and its single points in four functionals and with spin–orbit coupling, in PySCF, 4 runs (1 to 9 atoms): 17 to 805 s each on 4 vCPUs (AMD EPYC).", "ωB97X-D3(BJ) relaxations of an anion, with its vibrations, and its single points in four functionals and with spin–orbit coupling, in PySCF, 4 runs (1 to 9 atoms): 22 to 1,515 s each on 4 vCPUs (AMD EPYC).", "CCSD(T) in a quadruple-zeta basis, in PySCF, 6 runs (1 to 8 atoms): 13 to 119 s each on 4 vCPUs (AMD EPYC)."]}